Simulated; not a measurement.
{"formula": "In2TiTa2S6", "space_group": "C2/m", "property": "orbital make-up of the electronic states", "method": {"name": "r²SCAN, with Löwdin's projections of the states", "program": "our DFT code", "known_error": "In our tests on 61 crystals, our DFT code and VASP agreed within 0.05 eV on a centre and 1 point on a share nine times in ten, but another choice of orbitals often changes a share by 10 to 60% of itself, and typically moves a centre by 0.1 eV, or by 0.3 for an early metal's d and 0.7 for a metal's p."}, "notes": ["Our DFT code projects the states on free atoms' orbitals, made orthogonal by Löwdin's method, and our own script averages over energy, so counts and shares are approximate.", "A shell's centre is the mean energy of the middle 80% of its filled states, over all its element's atoms, and its marks are the means around their 10% and 90% points. Its count includes its share of the bonds, so a formally empty shell has one too.", "Energies are from the Fermi level, and states are counted down to −17 eV. A shell may have gaps between its marks, so its centre is a mean and needn't be a level. Weight in a distant band can pull a mark far out, and the centre too.", "Densities of states are of both spins, and are converged to about 5%, except beside narrow peaks and in dips. Those at the Fermi level are averaged over about 0.1 eV, so beside a steep edge they take in its tail.", "The rest of the states lies in shells that aren't named, such as most elements' outer s, or in no orbital, as between the atoms. Most metals' empty p shells aren't projected on, so their neighbours' counts and shares take in part of that weight.", "These states are calculated without spin–orbit coupling, which would split In 5p and Ta 5d."], "values": {"filled_shells": {"In 5s": {"electrons_per_atom": 1.5, "centre_eV": -4.59, "lower_mark_eV": -7.2, "upper_mark_eV": -1.5}, "In 5p": {"electrons_per_atom": 1.4, "centre_eV": null, "lower_mark_eV": null, "upper_mark_eV": -0.5}, "Ti 3d": {"electrons_per_atom": 2.7, "centre_eV": -3.25, "lower_mark_eV": null, "upper_mark_eV": -0.3}, "Ta 5d": {"electrons_per_atom": 3.8, "centre_eV": null, "lower_mark_eV": null, "upper_mark_eV": -0.3}, "S 3p": {"electrons_per_atom": 4.5, "centre_eV": -4.02, "lower_mark_eV": -6.0, "upper_mark_eV": -2.0}}, "states_at_the_fermi_level_per_eV_per_atom": 0.34, "mean_states_per_eV_per_atom_in_ranges_from_the_fermi_level": {"−1.5 to 0 eV": 0.3, "−0.3 to 0 eV": 0.39, "0 to 0.3 eV": 0.44, "0 to 1.5 eV": 0.46}, "shares_at_the_fermi_level_percent": {"Ta 5d": 33, "Ti 3d": 32, "S 3p": 15, "In 5p": 12, "In 5s": 4, "the rest": 4}, "states_at_the_fermi_level_per_eV_per_atom_of_its_element": {"In 5s": 0.072, "In 5p": 0.22, "Ti 3d": 1.17, "Ta 5d": 0.62, "S 3p": 0.093}}, "structure": {"cell": {"a": 5.947, "b": 10.275, "c": 8.339, "beta": 104.65}, "sites": [["In", "4g", 0, 0.2765, 0], ["Ti", "2c", 0, 0, 0.5], ["Ta", "4h", 0, 0.3591, 0.5], ["S", "4i", 0.3857, 0, 0.7001], ["S", "8j", 0.1044, 0.1688, 0.326]], "relaxed_in": "r²SCAN", "starting_structure": "a calculated one from the Alexandria database"}, "ground_state": {"method": "r²SCAN", "program": "our DFT code", "energy_above_hull_meV_per_atom": 111, "magnetic_order": "none"}, "notes_on_the_results": {"notes": ["Part of In 5p lies far down, among the s bands, which pull its lower mark down to −12.0 eV, and can pull its centre too, which comes out at −3.97 eV, so neither is given as a value.", "Part of Ta 5d lies far down, among the s bands, which pull its lower mark down to −10.0 eV, and can pull its centre too, which comes out at −3.60 eV, so neither is given as a value.", "Part of Ti 3d lies far down, among the s bands, which pull its lower mark down to −8.2 eV, so that isn't given as a value.", "Within 1.5 eV of the Fermi level the density of states, per eV and atom and averaged over about 0.1 eV, is highest (0.67) at +0.95 eV. Within 1.5 eV of the Fermi level it is lowest (0.048) at −1.05 eV."]}, "run_times": {"this_property": ["Our DFT code, r²SCAN single point with density of states (11 atoms, 245 k-points, 1,352-point k-mesh for the density of states): 36 s on 16 vCPUs (Intel Xeon)."]}}